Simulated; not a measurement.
{"formula": "Ca2MnTiO6", "space_group": "P2_1/c", "property": "electronic permittivity and Born charges", "method": {"name": "HSE06 perturbation theory, with the ions held, on the structure from r²SCAN+U (U = 1.7 eV on Mn and 1.4 eV on Ti), in its magnetic order", "program": "dft", "known_error": "In our tests of HSE06 on 15 magnetic insulators, beside four in which it gave no value or didn't finish, the electronic permittivity was typically 6% from the measured one, and no crystal's mean error was much over 10%, except in two compounds of Eu, whose values were 20 and 51% too high."}, "notes": ["The indices and the reflectance, at normal incidence, hold well below the gap and above the vibrations, and the polarisability is by Clausius and Mossotti's relation. A single permittivity is a mean over directions, and the single index and the reflectance follow from the mean electronic permittivity. The principal indices are listed lowest first, and the birefringence is their spread.", "Tensors have x along a and y in the plane of a and b, and a Born tensor is that of the atom at its site's listed position, with a row for each direction of the field. An element's sites are numbered in the structure's order.", "The structure's stability wasn't tested in HSE06.", "The remaining notes are on the crystal's structure and ground state.", "In our tests on oxides, the gap in r²SCAN with a U missed measured ones by 0.5 eV on average, and was about as often too wide as too narrow.", "r²SCAN+U can choose the wrong magnetic order, or give one to a crystal that really has none."], "caution": "The crystal's structure or ground state is in some doubt; see the notes after the results.", "values": {"electronic_permittivity": 5.74, "refractive_index": 2.4, "principal_refractive_indices": [2.391, 2.392, 2.404], "birefringence": 0.014, "reflectance_below_the_gap": 0.169, "electronic_polarisability_Å3_per_formula_unit": 15.7, "electronic_permittivity_tensor": [[5.72, 0, 0], [0, 5.78, 0], [0, 0, 5.72]], "born_charges_e": [{"site": "Ca", "mean": 2.43, "tensor": [[2.45, 0.14, -0.02], [0.19, 2.41, -0.01], [0.01, -0.02, 2.41]]}, {"site": "Mn", "mean": 5.46, "tensor": [[5.42, 0.41, -0.58], [-0.35, 5.5, 0.04], [0.5, 0.11, 5.46]]}, {"site": "Ti", "mean": 7.27, "tensor": [[7.24, 0.74, 1.0], [-0.68, 7.3, -0.04], [-0.87, -0.21, 7.27]]}, {"site": "O1", "mean": -2.92, "tensor": [[-3.51, 1.7, -0.06], [1.88, -3.55, -0.02], [0.04, -0.07, -1.72]]}, {"site": "O2", "mean": -2.94, "tensor": [[-3.47, -1.83, -0.09], [-1.75, -3.62, -0.11], [0.04, -0.05, -1.73]]}, {"site": "O3", "mean": -2.93, "tensor": [[-1.81, -0.04, -0.05], [0.13, -1.64, -0.02], [0.1, 0.05, -5.34]]}]}, "structure": {"cell": {"a": 5.31, "b": 5.363, "c": 9.209, "beta": 125.12}, "sites": [["Ca", "4e", 0.2421, 0.0378, 0.7495], ["Mn", "2a", 0, 0, 0], ["Ti", "2d", 0.5, 0, 0.5], ["O", "4e", 0.1715, 0.2159, 0.4635], ["O", "4e", 0.2472, 0.7094, 0.4631], ["O", "4e", 0.3167, 0.0146, 0.2464]], "relaxed_in": "r²SCAN+U (U = 1.7 eV on Mn and 1.4 eV on Ti)", "starting_structure": "a calculated one from the Materials Project"}, "ground_state": {"method": "r²SCAN+U", "program": "dft", "energy_above_hull_meV_per_atom": 0, "magnetic_order": "antiferromagnetic"}, "notes_on_the_results": {"notes": ["The remaining notes are on the crystal's structure and ground state.", "In rougher runs, whose k-points may differ, another magnetic order lies only 2.5 meV per Mn above the one that is given, and has a gap in r²SCAN+U that is about 0.4 eV wider."]}, "run_times": {"this_property": ["HSE06 single point (20 atoms, 24 k-points, spin-polarised): 30 s on 16 vCPUs (AMD EPYC).", "HSE06 DFPT permittivity and Born charges with their ground state (20 atoms, 24 k-points, further k-points of its own for the field's response, spin-polarised): 11 min on 32 vCPUs (AMD EPYC).", "Together these used 6.2 vCPU-hours."]}}